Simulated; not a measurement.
{"formula": "Co3GaSn5", "space_group": "C2/m", "property": "plasma frequency and Fermi velocity", "method": {"name": "r²SCAN", "program": "The DFT code and BoltzTraP2 26.3.1", "known_error": "In our tests on 28 metals, its plasma frequencies missed the measured ones by 13% in the median and were mostly too high, most of all in the magnets Fe and FeSn, at 1.7 and 2.6 times the measured."}, "notes": ["BoltzTraP2 interpolated the bands from 437 irreducible k-points. The sums over the Fermi surface are at 300 K, without spin–orbit coupling. The plasma frequency is Drude's, unscreened. All electrons are taken to have one mean free path λ, which isn't calculated. Correlations that make electrons heavier are left out.", "These are the figures of the magnetic order that is given, and can change much with that order.", "The remaining notes are on the crystal's structure and ground state.", "r²SCAN puts the magnetic metals Cr, Fe and Co too low in energy beside many of their compounds, so one that has been made can seem unstable, most of all where that element is among its competing phases. r²SCAN puts grey tin, the reference for Sn, about 0.1 eV per atom too far below white tin, the metal (against the real difference in Mehl et al., arXiv:2010.07168). So a metal's formation energy can be about 0.1 eV too high for each Sn atom, as our fit to measured intermetallics also finds, with a wide scatter. That changes its energy above the hull only where elemental Sn is a competing phase.", "r²SCAN can give a metal moments that are too large, or that the real one lacks, and can choose the wrong order."], "structure": {"cell": {"a": 10.838, "b": 8.725, "c": 9.193, "beta": 121.56}, "sites": [["Co", "2a", 0, 0, 0], ["Co", "2c", 0, 0, 0.5], ["Co", "4i", 0.304, 0, 0.3096], ["Co", "4i", 0.3381, 0, 0.8272], ["Ga", "4i", 0.0849, 0, 0.3057], ["Sn", "4g", 0, 0.281, 0], ["Sn", "4i", 0.2316, 0, 0.0077], ["Sn", "4i", 0.437, 0, 0.6321], ["Sn", "8j", 0.1706, 0.2182, 0.6568]], "relaxed_in": "r²SCAN", "starting_structure": "a calculated one from the Alexandria database"}, "values": {"plasma_frequency_eV": 2.49, "rms_fermi_velocity_1e5_m_per_s": 4.65, "resistivity_times_mean_free_path_1e-16_ohm_m2": 39.9, "lowest_plasma_frequency_eV": 2.14, "highest_plasma_frequency_eV": 2.75, "resistivity_times_mean_free_path_along_best_axis_1e-16_ohm_m2": 32.6, "resistivity_times_mean_free_path_along_worst_axis_1e-16_ohm_m2": 52.0, "spin_polarisation_of_current_percent": 56}, "ground_state": {"method": "r²SCAN", "program": "dft", "energy_above_hull_meV_per_atom": 123, "magnetic_order": "ferromagnetic"}, "notes_on_the_results": {"notes": ["The plasma frequency is 2.75 eV at 15° from [101], 2.54 at 4° from [10−1] and 2.14 along b, with a root mean square of 2.49.", "The resistivity times λ is 32.6 × 10⁻¹⁶ Ω m² at 18° from the normal to the bc plane, 39.5 at 18° from c and 52.0 along b, with a harmonic mean of 39.9.", "The mean plasma frequency is 2.20 eV for the majority spin and 1.17 eV for the minority spin, which add in squares. In these sums the two spins have 0.18 and 0.04 states per eV and atom, with root-mean-square velocities of 4.56 and 5.05 × 10⁵ m/s. With one relaxation time, the current's spin polarisation is 56%, in favour of the majority spin."]}, "run_times": {"this_property": ["r²SCAN single point with band energies, 5 runs (18 atoms, 300 k-points, spin-polarised): from 55 s (bands at 65 k-points) to 3.4 min (bands at 437 k-points) on 16 vCPUs (AMD EPYC), summing to 11 min.", "BoltzTraP2, band interpolation and Boltzmann transport, 3 runs (18 atoms, 13 bands): from 4 s (65 irreducible k-points) to 8 s (437 irreducible k-points) on 4 vCPUs (AMD EPYC), summing to 17 s.", "Together these used 3.0 vCPU-hours."]}}